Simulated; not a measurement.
{"formula": "LaNiRhSi2", "space_group": "I-4m2", "property": "relaxed structure and formation energy", "method": {"name": "r²SCAN", "program": "dft", "known_error": "On magnetic metals in our tests, it missed measured formation enthalpies by 0.08 eV per atom and volumes by 2% on average. Its competing phases and elements may have used any of our builds. Put on one zero, their energies agreed within 0.13 meV per atom in nine of ten, but about one magnetic run in fifty ended in another state."}, "notes": ["A learned potential took the relaxation's first steps, and DFT finished it. No distortion of lower symmetry was looked for, except any that an order of spins or orbitals brings, so the crystal may be unstable against one.", "The hull is built from a list of measured and predicted phases of these elements, in the same method. Most of those were relaxed by a learned potential and then loosely by DFT, which in a few left the potential's cell as it was.", "In our tests the cohesive energies of 22 transition metals missed by 0.4 eV per atom on average, and a compound carries its elements' errors in proportion.", "The states at the Fermi level are averaged over about 0.1 eV.", "The formation energy is relative to double hcp La, ferromagnetic fcc Ni, fcc Rh and diamond Si."], "caution": "Some of these results are doubtful; see the notes after them.", "structure": {"cell": {"a": 4.104, "c": 10.109}, "sites": [["La", "2a", 0, 0, 0], ["Ni", "2c", 0, 0.5, 0.25], ["Rh", "2d", 0, 0.5, 0.75], ["Si", "4e", 0, 0, 0.3702]], "relaxed_in": "r²SCAN", "before_relaxation": {"source": "a calculated one from the Open Quantum Materials Database", "space_group": "I-4m2", "cell": {"a": 4.116, "c": 10.085}, "sites": [["La", "2a", 0, 0, 0], ["Ni", "2c", 0, 0.5, 0.25], ["Rh", "2d", 0, 0.5, 0.75], ["Si", "4e", 0, 0, 0.3731]]}}, "values": {"formation_energy_eV_per_atom": -0.909, "energy_above_hull_meV_per_atom": 66, "cohesive_energy_eV_per_atom": 5.58, "band_gap_eV": 0.0, "states_at_fermi_level_per_eV_per_atom": 0.55, "unenhanced_sommerfeld_coefficient_mJ_per_K2_per_mol_of_atoms": 1.31, "density_g_per_cm3": 6.96, "volume_Å3_per_atom": 17.03, "magnetic_order": "ferromagnetic", "kind_of_order_is_decided_in_this_method": true, "net_moment_μB_per_formula_unit": 0.92, "dimensions_of_bonding": 3, "is_polar": false, "nearest_neighbours_Å": {"Ni–Si": 2.39, "Rh–Si": 2.39, "La–Si": 3.18}, "neighbours": {"La": "8 Si at 3.18 Å, 4 Ni at 3.26 Å and 4 Rh at 3.26 Å [2 more Si at 3.74 Å]", "Ni": "4 Si at 2.39 Å, 4 Rh at 2.90 Å and 4 La at 3.26 Å", "Rh": "4 Si at 2.39 Å, 4 Ni at 2.90 Å and 4 La at 3.26 Å", "Si": "2 Ni at 2.39 Å, 2 Rh at 2.39 Å, 1 Si at 2.62 Å and 4 La at 3.18 Å [1 more La at 3.74 Å]"}, "lowest_mixture_of_other_formulas": [{"formula": "LaNi2Si2", "space_group": "I4/mmm", "share_of_atoms": 0.5, "formation_energy_eV_per_atom": -0.778, "structure_is_from": "the Materials Project"}, {"formula": "LaRh2Si2", "space_group": "I4/mmm", "share_of_atoms": 0.5, "formation_energy_eV_per_atom": -1.129, "structure_is_from": "the Materials Project"}], "energy_above_that_mixture_meV_per_atom": 44}, "notes_on_the_results": {"notes": ["The crystal lies 66 meV per atom above another structure of this formula, one built by analogy with a form of LaNiRhSn₂, in space group P4/nmm. That structure has a formation energy of −0.976 eV per atom and 16.7 Å³ per atom, and is listed with 10 atoms in its primitive cell. On its own mesh of k-points, that structure's gap is zero in r²SCAN.", "DFT often gives a metal weak moments that the real one lacks, so this one's may not be real."]}, "run_times": {"relaxation_and_ground_state": ["The learned potential PET-OMat, first guess at the structure, which DFT may not use (5 atoms): 9 s on 4 vCPUs (Intel Xeon).", "r²SCAN single point, 11 runs: from 7 s (5 atoms, 512 k-points, light settings) to 35 s (5 atoms, 1,152 k-points, spin-polarised) on 4 vCPUs, summing to 3.1 min.", "r²SCAN single point, 5 runs (spin-polarised): from 10 s (10 atoms, 576 k-points) to 17 s (20 atoms, 128 k-points, light settings) on 16 vCPUs (AMD EPYC), summing to 69 s.", "r²SCAN relaxation (5 atoms, 512 k-points, spin-polarised, 5 steps): 55 s on 4 vCPUs (Intel Xeon).", "r²SCAN relaxation (10 atoms, 576 k-points, spin-polarised, 5 steps): 33 s on 16 vCPUs (AMD EPYC).", "r²SCAN single point with band energies (5 atoms, 1,152 k-points, bands at 284 k-points, spin-polarised): 12 s on 16 vCPUs (AMD EPYC).", "Together these used 47 vCPU-minutes."]}}